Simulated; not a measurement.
{"formula": "Y2Mo4O15", "space_group": "P2_1/c", "property": "point defect", "of": {"defect": "Gd on Y's site"}, "method": {"name": "r²SCAN supercell at one k-point, searched from several starting structures in PBEsol, corrected for its size, and set against HSE06's band edges, with the 4f electrons of Gd held in the core, as many as Gd³⁺ has, but put in the valence for a final correction to the energy", "program": "VASP 6.6.1, with our DFT code for the band edges and the permittivity, and pydefect 0.10.1 for the correction", "known_error": "This sort of defect wasn't checked systematically, but donors' levels deeper than 0.1 eV were 0.4 eV from measured ones on average, and anion vacancies' 0.6 eV; any level at which the 4f shell of Gd gains or loses an electron is missing, and so is any charge that needs one; formation energies were 0.5 eV off for Schottky and Frenkel pairs, nearly all in halides, and a like calculation of neutral oxygen vacancies was 0.8 eV off. The correction for Gd's 4f electrons hasn't been checked against measurement."}, "notes": ["Charges from +2 to −2 were calculated, in a supercell of 84 atoms whose images lie 11.0 Å apart. There, at one mean-value k-point, away from Γ, VASP relaxed 17 defect structures with PBEsol, and then, with r²SCAN, the best at each charge that the defect held. A relaxation stops, often at its first step in the second functional, once it is predicted to gain under 4 meV more in the first or 8 meV in the second, and that gain is counted. One that runs out of steps may have up to 50 meV left. The size correction (after Kumagai and Oba) uses a static permittivity of 8.0 to 9.1 by axis.", "O₂ is taken as no richer than at 1000 K and 1 bar, and all else is at 0 K.", "An electron that might trap itself beside it wasn't sought. Only the nearest neighbours are listed, so longer bonds may be left out. In such a compound of Mo, HSE06's gap may be too wide as well as too narrow, and the levels' depths err with it. The edges' error also passes into the formation energies of charged states, and of those with a shallow or localised carrier.", "The remaining notes are on the crystal's structure and ground state.", "In a wide-gap oxide of Ti, V, Nb, Ta, Mo or W, the gap in r²SCAN is typically 0 to 15% below the measured edge of absorption, by our tests."], "caution": "Some of these results are doubtful; see the notes after them.", "values": {"host_band_gap_eV": 4.8, "stable_charges": null, "transition_levels": null, "formation_energy_with_fermi_level_at_valence_band_top_eV": {"0": 0.07}, "formation_energy_with_fermi_level_in_mid_gap_eV": 0.07, "growth_for_these_energies": {"favours_the_defect": "most", "chemical_potentials_from_elements_at_0_K_eV": {"Gd": -8.62, "Y": -8.89}, "in_equilibrium_with": ["solid Gd₂Mo₄O₁₅ from the Materials Project"]}}, "structure": {"cell": {"a": 6.818, "b": 9.605, "c": 10.587, "beta": 105.27}, "sites": [["Y", "4e", 0.2892, 0.0231, 0.7246], ["Mo", "4e", 0.1196, 0.0962, 0.1551], ["Mo", "4e", 0.4195, 0.7435, 0.9893], ["O", "2a", 0, 0, 0], ["O", "4e", 0.0523, 0.0292, 0.2914], ["O", "4e", 0.1108, 0.2227, 0.6461], ["O", "4e", 0.2557, 0.6352, 0.3843], ["O", "4e", 0.2814, 0.6529, 0.0821], ["O", "4e", 0.3767, 0.0567, 0.1812], ["O", "4e", 0.3802, 0.168, 0.9006], ["O", "4e", 0.4791, 0.1266, 0.6039]], "relaxed_in": "r²SCAN", "starting_structure": "a measured one from the Crystallography Open Database"}, "ground_state": {"method": "r²SCAN", "program": "our DFT code", "energy_above_hull_meV_per_atom": 0, "magnetic_order": "none"}, "notes_on_the_results": {"notes": ["Aligned by the mean electrostatic potential, HSE06's valence-band top lies 0.69 eV below r²SCAN's, and its conduction-band bottom 0.35 eV above r²SCAN's, whose gap is 3.76 eV with the supercell's settings. Unless it is said below, a deep level stays put while those edges move, so its depth changes by that edge's shift.", "At a charge of 0, it has 7 O at 2.28 to 2.38 Å, where Y had 7 O at 2.26 to 2.36 Å. At a charge of +1 the defect has the localised hole. 65% of its orbital is on one O, with 22% in all on two more O nearby. The first O's bond to Mo, of 1.74 Å, lengthens by 0.12 Å, and its bond to Gd, of 2.32 Å, lengthens by 0.10 Å.", "At a charge of +2 it or the atoms near it can rearrange, but the best such structure that was found misses being stable by 0.03 eV where it comes nearest: it has 7 O at 2.19 to 2.47 Å, where Y had 7 O at 2.26 to 2.36 Å, and lies 0.4 Å off the site, and one O atom has moved 1.0 Å off its site, and two O have formed a bond of 1.50 Å.", "The following capture's numbers are only for information, and aren't settled, since the energy of one of its two charges isn't. At a charge of +1 the defect can capture an electron from the conduction-band bottom, which frees 4.07 eV. The atoms then move, by 3.7 amu^½ Å in mass-weighted distance, and give 1.27 eV to phonons, so the emission peaks at 2.79 eV. Of that relaxation, 0.28 eV is the correction for the cell's size, mostly for the ions' polarisation beyond it. The motion and its forces are only those within the cell. By the forces that set off that motion, the phonons' mean energy is 63 meV, and so the Huang–Rhys factor is 20. That makes the band 0.66 eV wide at half its height in the cold, and 0.73 eV at 300 K. The two states' parabolas cross 1.5 eV up, which is the classical barrier to capture without light. Any error in HSE06's gap passes into these energies.", "The 4f electrons of Gd are held in the core, so any band edge, level or trapping that they would bring is left out. But the competing phases have those electrons in the valence. So VASP repeated the finished supercell that way at a charge of 0, with the atoms held and seven more unpaired electrons, and likewise the ferromagnetic metal. That moved the formation energy by +0.34 eV at 0, which the energies here include. The change at 0 is taken to hold at charges of +2 and +1 too, where Gd's own state is much the same.", "A hole traps itself beside it by 0.73 eV, and in the perfect crystal by 0.76 eV, so the defect hardly binds it, and the energy and levels at a charge of +1 aren't counted.", "These numbers aren't settled, and are only for information. With the Fermi level at the valence-band top, the formation energy came out at −0.63 eV at a charge of +2 and −0.66 eV at +1. A localised carrier's energy is from an orbital of the distorted cell without it, and moves with its band edge from r²SCAN to HSE06. Counted from the valence-band top, the runs put the level (+1/0) at 0.73 eV.", "With two or more holes, this defect may have a lower structure than the search found, since the atoms around it can then bond or move in more ways than were tried. So the values that this is likeliest to change aren't given, and the others are for the structures that were found."]}, "run_times": {"this_property": ["Our DFT code, r²SCAN single point (42 atoms, 20 k-points): 65 s on 4 vCPUs (Intel Xeon Platinum 8259CL).", "Our DFT code, HSE06 single point with band energies (42 atoms, 12 k-points, bands at 2 k-points): 2.4 min on 32 vCPUs (AMD EPYC).", "Our DFT code, r²SCAN single point with band energies (42 atoms, 36 k-points, bands at 4 k-points): 15 s on 16 vCPUs (AMD EPYC).", "Our DFT code, r²SCAN DFPT Γ-point phonons, permittivity and Born charges with their ground state (42 atoms, 20 k-points, further k-points of its own for the field's response): 2.8 min on 16 vCPUs (AMD EPYC).", "pydefect, finite-size charge corrections, 20 runs: 2 to 6 s each on 4 vCPUs (AMD EPYC), summing to 63 s.", "Its runs, timed or not, include those on the perfect crystal, and any on an element, but not those behind its hull of competing phases."]}}